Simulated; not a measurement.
{"formula": "NiO2", "space_group": "P-3m1", "property": "Bader charges", "method": {"name": "r²SCAN+U+rVV10 (U = 2.4 eV on Ni), with Bader's analysis of the density", "program": "our DFT code", "known_error": "In our tests on over 100 crystals, our DFT code's and VASP's mean charges of an element differed by 0.01 e in the median, and by about 0.3 e at most, in perchlorates, where our DFT code's match a calculation with all the electrons."}, "notes": ["A Bader charge is not an oxidation state: in a salt it's usually smaller, and in an alloy it also counts how the atoms share the space.", "Our own script averages the atoms' charges, and gives any maximum of the density on a bond between two like atoms of a non-metal or metalloid to those atoms.", "The remaining notes are on the crystal's structure and ground state.", "In a compound of low-spin Fe, Co or Ni without moments, the gap in r²SCAN+U+rVV10 can be too wide as well as too narrow."], "structure": {"cell": {"a": 2.77, "c": 4.349}, "sites": [["Ni", "1a", 0, 0, 0], ["O", "2d", "1/3", "2/3", 0.2171]], "relaxed_in": "r²SCAN+U+rVV10 (U = 2.4 eV on Ni)", "starting_structure": "a calculated one from the Materials Project"}, "values": {"mean_charges_e": {"Ni": 1.54, "O": -0.77}, "mean_basin_volumes_Å3": {"Ni": 6.7, "O": 11.1}}, "ground_state": {"method": "r²SCAN+U+rVV10", "program": "our DFT code", "energy_above_hull_meV_per_atom": 151, "magnetic_order": "none"}, "run_times": {"this_property": ["Our DFT code, r²SCAN+U+rVV10 single point with Bader charges (3 atoms, 1,521 k-points): 8 s on 4 vCPUs (Intel Xeon)."]}}